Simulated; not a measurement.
{"formula": "CaAl2O4", "space_group": "P2_1/m", "property": "electric field gradients and quadrupole couplings", "method": {"name": "r²SCAN", "program": "dft", "known_error": "In our tests on 74 crystals, 83 quadrupole couplings of various elements lay typically 10% from the measured ones, and within 25% four times in five, though small ones can be far off."}, "notes": ["The gradients are for atoms at rest. Vzz is the tensor's principal value of largest size. A coupling is the size of eQVzz/h, for the isotope's tabulated quadrupole moment Q (Stone, IAEA, INDC(NDS)-0833, 2021). A site's number counts its element's sites in the structure's order.", "The remaining notes are on the crystal's structure and ground state.", "The gap in r²SCAN is typically 20 to 30% too narrow, by our tests."], "caution": "Some of these results are doubtful; see the notes after them.", "structure": {"cell": {"a": 5.559, "b": 3.761, "c": 7.052, "beta": 101.4}, "sites": [["Ca", "2e", 0.2313, 0.25, 0.4282], ["Al", "2e", 0.3464, 0.25, 0.8712], ["Al", "2e", 0.8442, 0.25, 0.8877], ["O", "2e", 0.0424, 0.25, 0.6969], ["O", "2e", 0.1433, 0.25, 0.0746], ["O", "2e", 0.5568, 0.25, 0.6934], ["O", "2e", 0.6421, 0.25, 0.0715]], "relaxed_in": "r²SCAN", "starting_structure": "a calculated one from the Materials Project"}, "values": {"sites": {"Ca": {"Vzz_1e21_V_per_m2": 1.77, "asymmetry": 0.94, "isotope": "43Ca", "quadrupole_coupling_size_MHz": 1.75, "highest_NQR_line_MHz": 0.338}, "Al1": {"Vzz_1e21_V_per_m2": -0.81, "asymmetry": 0.24, "Vzz_axis": "at 64° to its shortest bond (to O)", "isotope": "27Al", "quadrupole_coupling_size_MHz": 2.88, "highest_NQR_line_MHz": 0.855}, "Al2": {"Vzz_1e21_V_per_m2": 1.02, "asymmetry": 0.69, "Vzz_axis": "along b (towards a neighbouring O)", "isotope": "27Al", "quadrupole_coupling_size_MHz": 3.61, "highest_NQR_line_MHz": 1.01}, "O1": {"Vzz_1e21_V_per_m2": -2.59, "asymmetry": 0.66, "isotope": "17O", "quadrupole_coupling_size_MHz": 1.61, "highest_NQR_line_MHz": 0.45}, "O2": {"Vzz_1e21_V_per_m2": 2.08, "asymmetry": 0.99, "isotope": "17O", "quadrupole_coupling_size_MHz": 1.29, "highest_NQR_line_MHz": 0.34}, "O3": {"Vzz_1e21_V_per_m2": -2.42, "asymmetry": 0.66, "isotope": "17O", "quadrupole_coupling_size_MHz": 1.5, "highest_NQR_line_MHz": 0.42}, "O4": {"Vzz_1e21_V_per_m2": 2.07, "asymmetry": 0.52, "isotope": "17O", "quadrupole_coupling_size_MHz": 1.28, "highest_NQR_line_MHz": 0.367}}}, "ground_state": {"method": "r²SCAN", "program": "dft", "energy_above_hull_meV_per_atom": 0, "magnetic_order": "none"}, "notes_on_the_results": {"notes": ["By Löwdin's projections, Al1's p orbital along the axis of Vzz holds 0.42 electrons, and the two across it 0.42 each on average; Al2's p orbital along the axis of Vzz holds 0.43 electrons, and the two across it 0.43 each on average. These counts move charge from anions to cations, so they compare only between sites with like neighbours, and to about 0.03 electron. So small an imbalance says little about the gradient.", "Where the asymmetry is near 1, Vzz's sign and axis say little."]}, "run_times": {"this_property": ["r²SCAN single point with electric field gradients (14 atoms, 280 k-points): 10 s on 4 vCPUs (AMD EPYC).", "r²SCAN single point (14 atoms, 280 k-points): 11 s on 4 vCPUs (AMD EPYC).", "Together these used 84 vCPU-seconds."]}}